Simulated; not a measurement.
{"material": "amorphous Sn₀.₇Al₀.₃O₁.₈₅ on InGaAs₂", "family": "amorphous insulators on silicon, germanium and other cubic channels", "design": {"channel": "InGaAs2", "host": "Sn", "guest": "Al", "share": 0.3, "nitrogen": 0}, "what": "one cell of amorphous Sn₀.₇Al₀.₃O₁.₈₅", "formula": "Al12Sn28O74", "method": "Quenched from the melt with the learned potential PET-MAD, which also gave the vibrations, and relaxed with its cell in r²SCAN (our DFT code). The gap with vibrations is from one snapshot, so its difference from the gap at rest is noisy. A gap is at Γ. It passes over one filled level for every 20 anions, and up to as many empty ones that are spread over fewer than ten atoms. The optical permittivity is from r²SCAN in VASP.", "check_against_measurements": {"summary": "This method failed its check, against internal photoemission from one group on 12 channels and photoemission from seven groups on silicon. Between channels, a change in the insulator's conduction edge over the channel's valence edge was 0.68 eV off (root mean square), where 0.5 was allowed and predicting no change gives 0.70. A change of insulator was 0.69 eV off for electrons, against 0.64, and 0.87 for holes, against 0.92. Without silica, both were about twice as far off as predicting no change. Against internal photoemission, the conduction edges of insulators other than silica lay 0.5 eV too low on silicon, on average, and 0.5 eV too high on germanium. Barriers for holes were 0.7 eV too high on average, and Al₂O₃'s and HfO₂'s on silicon 0.9 to 2.3 eV too high. Nine of the alloy channels weren't compared, SiGe among them. The channel's gap, which the barrier for electrons subtracts, is unchecked, as are the density, the permittivity and the bonds.", "properties": {}}, "caveats": ["By our own rule, a cell is partly crystallised if its cations' strongest Bragg peak is over half a perfect crystal's. Glassy ones have 0.15 to 0.4 of it, and some lie between.", "The hybrid's gaps of these glasses can miss those of real films by about 2 eV either way. Silica's is 9.9 eV against a measured 8.9 (Afanas'ev and Stesmans, 2000)."], "quench_ps": 14.7, "partly_crystallised": false, "density_g_cm3": 5.332, "optical_permittivity_zz": 3.65, "gap_ev": {"r2scan": 1.979, "hse06": 3.029, "dielectric_dependent_pbe0": 4.002, "dielectric_dependent_pbe0_with_vibrations": 3.576}, "cations": {"Al": {"anions_around": 4.833, "median_bond_angstrom": 1.835}, "Sn": {"anions_around": 5.643, "median_bond_angstrom": 2.063}}, "largest_force_left_ev_angstrom": 0.032, "structure_from_learned_potential": {"lattice_angstrom": [[11.472, 0.0, 0.0], [0.0, 11.472, 0.0], [0.0, 0.0, 11.472]], "sites_fractional": [["O", 0.3896, 0.5036, 0.3858], ["Al", 0.097, 0.2426, 0.482], ["O", 0.1001, 0.7684, 0.1382], ["O", 0.4859, 0.3063, 0.3642], ["Sn", 0.4624, 0.1358, 0.323], ["O", 0.723, 0.7666, 0.3593], ["Sn", 0.7987, 0.3646, 0.4337], ["O", 0.039, 0.1595, 0.8125], ["Sn", 0.6872, 0.4687, 0.8547], ["O", 0.4279, 0.8947, 0.8713], ["O", 0.6281, 0.0688, 0.7353], ["Sn", 0.1629, 0.3855, 0.0492], ["O", 0.833, 0.5744, 0.0904], ["Sn", 0.6945, 0.131, 0.0891], ["O", 0.9976, 0.4042, 0.672], ["O", 0.9173, 0.7281, 0.9153], ["Sn", 0.1127, 0.7042, 0.2987], ["Sn", 0.0988, 0.972, 0.4026], ["O", 0.8112, 0.0939, 0.9526], ["Sn", 0.045, 0.4075, 0.2989], ["O", 0.8515, 0.4023, 0.8877], ["O", 0.1368, 0.0954, 0.0809], ["O", 0.98, 0.952, 0.5321], ["O", 0.404, 0.785, 0.5261], ["O", 0.1957, 0.6925, 0.9087], ["Sn", 0.6388, 0.9282, 0.3426], ["O", 0.2794, 0.6805, 0.6882], ["O", 0.9463, 0.9494, 0.8285], ["Sn", 0.8754, 0.8153, 0.4576], ["O", 0.8427, 0.0877, 0.6834], ["O", 0.4383, 0.4636, 0.1827], ["Sn", 0.546, 0.7764, 0.9184], ["O", 0.462, 0.4788, 0.5999], ["O", 0.7708, 0.5987, 0.7661], ["O", 0.5, 0.9737, 0.2573], ["O", 0.1115, 0.459, 0.8936], ["O", 0.2379, 0.5339, 0.1096], ["Al", 0.7041, 0.7175, 0.679], ["Sn", 0.0162, 0.0352, 0.6833], ["O", 0.624, 0.393, 0.7102], ["O", 0.6199, 0.6384, 0.5729], ["Sn", 0.9965, 0.092, 0.9744], ["Sn", 0.4466, 0.6549, 0.6281], ["O", 0.3377, 0.1502, 0.1967], ["Al", 0.1834, 0.1409, 0.2235], ["Al", 0.1337, 0.9281, 0.1091], ["Sn", 0.007, 0.3351, 0.827], ["O", 0.3341, 0.1679, 0.4429], ["O", 0.8551, 0.7077, 0.592], ["O", 0.485, 0.2454, 0.8632], ["O", 0.5137, 0.4918, 0.8887], ["Al", 0.6323, 0.4839, 0.5783], ["O", 0.4427, 0.6831, 0.0309], ["O", 0.0126, 0.4499, 0.1317], ["Sn", 0.7041, 0.0819, 0.5718], ["Al", 0.8012, 0.7122, 0.0063], ["O", 0.6257, 0.5587, 0.2299], ["O", 0.555, 0.711, 0.7591], ["O", 0.1274, 0.885, 0.7072], ["Al", 0.5284, 0.4539, 0.3163], ["Al", 0.2957, 0.1147, 0.5843], ["O", 0.8145, 0.2457, 0.1454], ["Sn", 0.9163, 0.5594, 0.6693], ["Sn", 0.7885, 0.6302, 0.2531], ["O", 0.3335, 0.0885, 0.932], ["O", 0.2988, 0.4753, 0.7702], ["O", 0.6594, 0.6449, 0.9745], ["O", 0.3625, 0.032, 0.6916], ["O", 0.1893, 0.3591, 0.4603], ["O", 0.1533, 0.5376, 0.326], ["O", 0.1786, 0.9741, 0.2523], ["O", 0.5555, 0.2084, 0.1677], ["Sn", 0.4201, 0.1964, 0.0434], ["Al", 0.3078, 0.5365, 0.2559], ["O", 0.7, 0.8601, 0.9404], ["O", 0.9386, 0.6727, 0.3505], ["O", 0.2916, 0.8777, 0.077], ["O", 0.0096, 0.2751, 0.9956], ["O", 0.8547, 0.4562, 0.2949], ["Sn", 0.2664, 0.7052, 0.0725], ["O", 0.3144, 0.3249, 0.0003], ["Al", 0.2956, 0.9432, 0.9411], ["Al", 0.1931, 0.5763, 0.7986], ["O", 0.6725, 0.4087, 0.0238], ["Sn", 0.4725, 0.0738, 0.8156], ["O", 0.5603, 0.0775, 0.9846], ["Sn", 0.5442, 0.5334, 0.065], ["O", 0.7585, 0.9487, 0.4697], ["O", 0.3669, 0.267, 0.637], ["O", 0.2917, 0.6928, 0.2512], ["O", 0.1301, 0.1533, 0.6023], ["Sn", 0.2467, 0.8246, 0.5877], ["O", 0.2376, 0.9801, 0.512], ["O", 0.1595, 0.302, 0.2126], ["Sn", 0.7673, 0.9763, 0.8196], ["O", 0.8052, 0.7788, 0.1463], ["O", 0.6387, 0.4436, 0.4285], ["O", 0.0962, 0.1437, 0.3622], ["O", 0.9722, 0.323, 0.4331], ["Sn", 0.4351, 0.3788, 0.7646], ["O", 0.7965, 0.4709, 0.5714], ["O", 0.73, 0.865, 0.6946], ["Al", 0.8679, 0.912, 0.1863], ["O", 0.7527, 0.2092, 0.4698], ["O", 0.9495, 0.9003, 0.3173], ["Sn", 0.8516, 0.3982, 0.0723], ["O", 0.1389, 0.9269, 0.937], ["O", 0.0578, 0.6394, 0.7352], ["O", 0.1287, 0.7907, 0.4479], ["Sn", 0.3596, 0.3527, 0.4822], ["O", 0.5684, 0.0579, 0.456], ["O", 0.7437, 0.0038, 0.2084], ["Sn", 0.0548, 0.7954, 0.8479], ["O", 0.97, 0.9581, 0.0866]]}, "structure_after_r2scan": {"lattice_angstrom": [[11.222, -0.189, 0.0], [-0.189, 11.452, 0.071], [0.0, 0.071, 11.713]], "sites_fractional": [["O", 0.3886, 0.501, 0.3787], ["Al", 0.0981, 0.2408, 0.4763], ["O", 0.0968, 0.7652, 0.1465], ["O", 0.4962, 0.3076, 0.3635], ["Sn", 0.465, 0.1383, 0.3237], ["O", 0.7163, 0.7666, 0.3607], ["Sn", 0.797, 0.3674, 0.4359], ["O", 0.0426, 0.1573, 0.8069], ["Sn", 0.6863, 0.4753, 0.8581], ["O", 0.4268, 0.8946, 0.8733], ["O", 0.6277, 0.0712, 0.7373], ["Sn", 0.1665, 0.3794, 0.044], ["O", 0.8336, 0.5773, 0.0971], ["Sn", 0.6998, 0.1266, 0.0879], ["O", 0.9918, 0.4055, 0.6761], ["O", 0.9211, 0.7262, 0.9235], ["Sn", 0.1147, 0.7014, 0.3049], ["Sn", 0.1021, 0.9692, 0.4028], ["O", 0.8165, 0.0921, 0.9507], ["Sn", 0.0346, 0.3994, 0.2855], ["O", 0.8532, 0.4049, 0.8921], ["O", 0.1415, 0.0929, 0.0817], ["O", 0.9826, 0.9482, 0.5314], ["O", 0.4066, 0.7734, 0.5308], ["O", 0.1967, 0.6945, 0.9132], ["Sn", 0.6325, 0.9261, 0.3463], ["O", 0.2741, 0.6999, 0.6996], ["O", 0.944, 0.9451, 0.8244], ["Sn", 0.8707, 0.8156, 0.4584], ["O", 0.8448, 0.0859, 0.6786], ["O", 0.4347, 0.4563, 0.1824], ["Sn", 0.5434, 0.773, 0.9168], ["O", 0.4639, 0.47, 0.5853], ["O", 0.7723, 0.6027, 0.7661], ["O", 0.4933, 0.9739, 0.2624], ["O", 0.135, 0.4509, 0.8809], ["O", 0.238, 0.5299, 0.1069], ["Al", 0.7007, 0.7196, 0.6819], ["Sn", 0.0169, 0.0327, 0.6804], ["O", 0.6215, 0.4068, 0.7125], ["O", 0.6143, 0.6411, 0.58], ["Sn", 0.0058, 0.0844, 0.9674], ["Sn", 0.4347, 0.642, 0.6396], ["O", 0.3396, 0.1546, 0.199], ["Al", 0.1823, 0.1402, 0.2224], ["Al", 0.1322, 0.926, 0.114], ["Sn", 0.008, 0.3335, 0.8259], ["O", 0.3387, 0.172, 0.4457], ["O", 0.856, 0.7142, 0.5965], ["O", 0.4873, 0.2457, 0.8572], ["O", 0.509, 0.4861, 0.8933], ["Al", 0.6325, 0.4893, 0.5735], ["O", 0.441, 0.6817, 0.0325], ["O", 0.0122, 0.444, 0.1202], ["Sn", 0.7004, 0.0757, 0.5741], ["Al", 0.8026, 0.712, 0.0123], ["O", 0.6224, 0.5609, 0.2238], ["O", 0.5498, 0.7048, 0.7639], ["O", 0.1289, 0.8898, 0.7073], ["Al", 0.5293, 0.4571, 0.3134], ["Al", 0.297, 0.1184, 0.5856], ["O", 0.8217, 0.2453, 0.1398], ["Sn", 0.9157, 0.5624, 0.6695], ["Sn", 0.7857, 0.632, 0.255], ["O", 0.3326, 0.0876, 0.9334], ["O", 0.3274, 0.5093, 0.7512], ["O", 0.6606, 0.6413, 0.9719], ["O", 0.3618, 0.0293, 0.6895], ["O", 0.1918, 0.3611, 0.4655], ["O", 0.145, 0.5309, 0.3197], ["O", 0.1786, 0.974, 0.253], ["O", 0.5621, 0.2047, 0.1677], ["Sn", 0.424, 0.1935, 0.0455], ["Al", 0.3042, 0.53, 0.253], ["O", 0.6984, 0.8612, 0.9393], ["O", 0.9338, 0.6715, 0.3552], ["O", 0.2906, 0.8772, 0.0791], ["O", 0.0233, 0.2686, 0.9864], ["O", 0.8526, 0.4507, 0.2907], ["Sn", 0.2619, 0.7038, 0.0764], ["O", 0.3226, 0.3233, 0.9994], ["Al", 0.2957, 0.9406, 0.9447], ["Al", 0.1995, 0.584, 0.8005], ["O", 0.6674, 0.4068, 0.0241], ["Sn", 0.4698, 0.075, 0.8159], ["O", 0.5618, 0.0811, 0.9839], ["Sn", 0.5377, 0.5292, 0.0628], ["O", 0.7595, 0.9535, 0.4663], ["O", 0.3609, 0.2666, 0.6397], ["O", 0.2931, 0.6874, 0.2498], ["O", 0.1296, 0.1516, 0.5957], ["Sn", 0.2564, 0.8345, 0.5918], ["O", 0.2443, 0.9833, 0.5085], ["O", 0.1574, 0.3003, 0.2094], ["Sn", 0.7654, 0.9782, 0.8187], ["O", 0.7981, 0.7794, 0.1484], ["O", 0.6441, 0.4598, 0.4231], ["O", 0.0987, 0.1413, 0.3605], ["O", 0.968, 0.3138, 0.4255], ["Sn", 0.4373, 0.3772, 0.7605], ["O", 0.7997, 0.4784, 0.5663], ["O", 0.7218, 0.8693, 0.6937], ["Al", 0.8659, 0.912, 0.1895], ["O", 0.7258, 0.2307, 0.505], ["O", 0.9474, 0.8998, 0.3187], ["Sn", 0.844, 0.4032, 0.0717], ["O", 0.1358, 0.928, 0.9385], ["O", 0.0566, 0.6396, 0.7431], ["O", 0.1345, 0.7895, 0.4484], ["Sn", 0.365, 0.3523, 0.4806], ["O", 0.5644, 0.0539, 0.4576], ["O", 0.7421, 0.0032, 0.2103], ["Sn", 0.0556, 0.7956, 0.8453], ["O", 0.9686, 0.9564, 0.0879]]}, "run_times": ["r²SCAN and HSE06 on the channel's crystal in our DFT code (8 atoms): 279 s on 16 vCPUs (AMD EPYC).", "melt, quench and vibrations of the glass with PET-MAD, 6 runs (114 atoms): 1,437 to 2,734 s each on 4 vCPUs (AMD EPYC, Intel Xeon).", "r²SCAN relaxation of the glass in our DFT code, 6 runs (114 atoms): 235 to 470 s each on 16 vCPUs (AMD EPYC, Intel Xeon).", "levels of the glass in our DFT code, once with HSE06 and twice with dielectric-dependent PBE0, 6 runs (114 atoms): 297 to 503 s each on 16 vCPUs (AMD EPYC, Intel Xeon).", "melt and quench of the insulator on the channel with PET-MAD, 10 runs (254 atoms): 632 to 1,002 s each on 16 vCPUs (Intel Xeon).", "r²SCAN relaxation of the stack in our DFT code, 10 runs (254 atoms): 338 to 625 s each on 16 vCPUs (AMD EPYC, Intel Xeon)."]}